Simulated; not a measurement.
{"formula": "BiSbOSe2", "space_group": "P4/nmm", "property": "one free layer's structure and bands, and the energy to peel it off the crystal", "method": {"name": "r²SCAN+rVV10", "program": "dft", "known_error": "In our tests its exfoliation energies lay within the wide scatter of measurements for three crystals and 35% under the one measurement for a fourth, the gaps of 11 monolayers were on average a fifth narrower than tunnelling spectra give on a substrate (which itself narrows them), and the ionisation energies of three dichalcogenides were within 0.15 eV of the usual values on a substrate, so that with the narrow gaps their affinities came out 0.4 to 0.6 eV too large, while wide-gap BN's ionisation energy was 1.5 eV too small."}, "notes": ["The layer's other figures leave out spin–orbit coupling.", "The layer was relaxed with about 14 Å of vacuum between its images, keeping its symmetry, and wasn't tested for distortions or unstable vibrations. Its cell is converged to about 0.3% by its stress, with any steps made between relaxations in fixed cells.", "The space group and the ground state are the bulk crystal's, as are the sizes of the errors in the later notes, though their warnings about the method hold for the layer too.", "The remaining notes are on the crystal's structure and ground state.", "The ground state's two gaps alone don't show whether spin–orbit coupling has inverted the bands.", "Without spin–orbit coupling, the gap in r²SCAN+rVV10 of a compound of Pb, Bi or Po can be far wider than the real one, as it is in PbTe and Bi₂Te₃."], "caution": "Some of these results are doubtful; see the notes after them.", "structure": {"free_layer": {"layer_group_in_its_standard_setting": "p4/nmm", "cell": {"a": 3.986, "b": 3.986, "gamma": 90.0}, "columns": ["element", "x", "y", "height_Å"], "atoms": [["Bi", 0.5, 0.5, -1.243], ["Bi", 0.0, 0.0, 1.243], ["Sb", 0.0, 0.0, -5.231], ["Sb", 0.5, 0.5, 5.231], ["O", 0.0, 0.5, 0.0], ["O", 0.5, 0.0, 0.0], ["Se", 0.5, 0.5, -5.634], ["Se", 0.0, 0.0, -2.702], ["Se", 0.5, 0.5, 2.702], ["Se", 0.0, 0.0, 5.634]], "relaxed_in": "r²SCAN+rVV10"}, "bulk_crystal": {"origin_choice": 2, "cell": {"a": 3.995, "c": 14.318}, "sites": [["Bi", "2c", 0.25, 0.25, 0.0866], ["Sb", "2c", 0.25, 0.25, 0.6341], ["O", "2a", 0.75, 0.25, 0], ["Se", "2c", 0.25, 0.25, 0.3907], ["Se", "2c", 0.25, 0.25, 0.8115]], "relaxed_in": "r²SCAN+rVV10", "starting_structure": "a calculated one from the Alexandria database"}}, "values": {"exfoliation_energy_meV_per_Å2": 30.7, "exfoliation_energy_meV_per_atom": 49, "layer_band_gap_eV": 0.12, "layer_gap_is_direct": true, "layer_valence_top_at": "X", "layer_conduction_bottom_at": "X", "layer_band_gap_with_spin_orbit_eV": 0.0, "layer_ionisation_energy_eV": 4.61, "layer_electron_affinity_eV": 4.5, "layer_magnetic_order": "none", "layer_thickness_between_outermost_nuclei_Å": 11.27, "layer_strain_when_freed_percent": -0.2, "layer_spacing_in_the_crystal_Å": 14.32, "shortest_contact_between_layers_Å": 3.48}, "ground_state": {"method": "r²SCAN+rVV10", "program": "dft", "energy_above_hull_meV_per_atom": 56, "magnetic_order": "none"}, "notes_on_the_results": {"notes": ["Where the edges lie is less sure than the gap, since other valleys may come close.", "In HSE06, by the DFT code, at the same positions and without spin–orbit coupling, the layer's gap isn't known, since those runs gave no result. The crystal's gap in HSE06 is 0.14 eV.", "In the DFT code's r²SCAN+rVV10, the layer's gap is none, or under 0.05 eV, with spin–orbit coupling and 0.12 eV without. The coupling may have inverted the bands, which wasn't tested.", "The shortest contact between the crystal's layers is Sb–Se, which may be partly a chemical bond, unlike those in the van der Waals crystals of our tests."]}, "run_times": {"this_property": ["r²SCAN+rVV10 single point, 6 runs (10 atoms, 980 k-points): 12 to 27 s each on 16 vCPUs (AMD EPYC), summing to 2.1 min.", "r²SCAN+rVV10 single point, 3 runs (10 atoms, cell with vacuum): from 9 s (49 k-points) to 25 s (196 k-points) on 4 vCPUs (AMD EPYC), summing to 45 s.", "r²SCAN+rVV10 relaxation in a fixed cell, 3 runs (10 atoms, 196 k-points, cell with vacuum, 5 steps): 13 to 16 s each on 16 vCPUs (AMD EPYC), summing to 43 s.", "r²SCAN+rVV10 single point with band energies, 2 runs (10 atoms, 64 k-points, bands at 62 k-points, cell with vacuum): 10 to 11 s each on 16 vCPUs (AMD EPYC).", "r²SCAN+rVV10 single point with band energies, 6 runs (10 atoms, 64 k-points, cell with vacuum): from 13 s to 19 s (both of those: bands at 11 k-points) on 4 vCPUs (AMD EPYC), summing to 88 s.", "HSE06 single point with band energies, 43 runs (10 atoms): from 20 s (98 k-points, bands at 1 k-point) to 43 s (50 k-points, bands at 7 k-points) on 16 vCPUs, summing to 25 min.", "HSE06 single point with band energies, 3 runs (10 atoms, 98 k-points): from 48 s to 55 s (both of those: bands at 18 k-points) on 16 vCPUs (AMD EPYC), summing to 2.5 min.", "r²SCAN+rVV10+SOC single point with band energies, 2 runs (10 atoms, 49 k-points, cell with vacuum): 9 s (with a search for the band edges over many further k-points) and 10 s (bands at 10 k-points) on 16 vCPUs (AMD EPYC).", "Together these used 8.3 vCPU-hours."]}}